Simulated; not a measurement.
{"formula": "LaCu5", "space_group": "F-43m", "property": "plasma frequency and Fermi velocity", "method": {"name": "r²SCAN", "program": "The DFT code and BoltzTraP2 26.3.1", "known_error": "In our tests on 28 metals, its plasma frequencies missed the measured ones by 13% in the median and were mostly too high, most of all in the magnets Fe and FeSn, at 1.7 and 2.6 times the measured."}, "notes": ["BoltzTraP2 interpolated the bands from 195 irreducible k-points. The sums over the Fermi surface are at 300 K, without spin–orbit coupling. The plasma frequency is Drude's, unscreened. All electrons are taken to have one mean free path λ, which isn't calculated. Correlations that make electrons heavier are left out."], "caution": "The crystal's structure or ground state is in some doubt; see the notes after the results.", "values": {"plasma_frequency_eV": 3.78, "rms_fermi_velocity_1e5_m_per_s": 4.65, "resistivity_times_mean_free_path_1e-16_ohm_m2": 17.2}, "structure": {"cell": {"a": 7.142}, "sites": [["La", "4a", 0, 0, 0], ["Cu", "4c", 0.25, 0.25, 0.25], ["Cu", "16e", 0.6225, 0.6225, 0.6225]], "relaxed_in": "r²SCAN", "starting_structure": "a calculated one from the Alexandria database"}, "ground_state": {"method": "r²SCAN", "program": "dft", "energy_above_hull_meV_per_atom": 50, "magnetic_order": "none"}, "notes_on_the_results": {"notes": ["On their own k-mesh, these sums have 0.38 states per eV and atom at the Fermi level.", "The remaining notes are on the crystal's structure and ground state.", "The crystal lies 50 meV per atom above another structure of this formula, one from the Materials Project in space group P6/mmm."]}, "run_times": {"this_property": ["r²SCAN single point with band energies, 5 runs (6 atoms, 8×8×8 k-mesh): from 8 s (bands at 35 k-points) to 39 s (bands at 320 k-points) on 4 vCPUs, summing to 1.9 min.", "BoltzTraP2, band interpolation and Boltzmann transport, 3 runs (6 atoms, 3 bands): from 5 s (35 irreducible k-points) to 7 s (195 irreducible k-points) on 4 vCPUs (Intel Xeon), summing to 17 s.", "Together these used 8.9 vCPU-minutes."]}}